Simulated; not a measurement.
{"formula": "AgCuF5", "space_group": "P-1", "property": "magnetic ordering temperature, exchange couplings and magnons", "method": {"name": "r²SCAN+U (U = 3 eV on Cu) fit to collinear orders' energies, with a classical Monte Carlo", "program": "The DFT code and UppASD 6.0.2", "known_error": "Our tests had too few crystals with such spins to give its error."}, "notes": ["The couplings are from the energies of collinear orders, with the relaxed crystal held. 28 runs were made, in cells of up to 28 atoms. The k-meshes have 48 to 120 points.", "The Curie–Weiss temperature is much rougher than an ordering temperature, and can have the wrong sign where couplings compete.", "With the same couplings, quantum spins S would have mean-field and Curie–Weiss temperatures (S + 1)/S times as large as these classical ones.", "With a U the couplings and magnons may still be too strong. Classical spins order too low, which can hide that in the temperature.", "The remaining notes are on the crystal's structure and ground state.", "In our tests on five chlorides and bromides, the gap in r²SCAN with a U was up to 1.5 eV too narrow. We have tested no fluoride, whose gap may be several eV too narrow.", "r²SCAN+U can choose the wrong magnetic order, or give one to a crystal that really has none.", "Where Cu is beyond divalent, the gap and the moments can be false: r²SCAN with a U gave both to LaCuO₃, whose films are paramagnetic metals (Wang et al., arXiv:2504.07369, 2025)."], "caution": "Some of these results are doubtful; see the notes after them.", "values": {"neel_temperature_K": null}, "structure": {"cell": {"a": 3.74, "b": 5.386, "c": 5.17, "alpha": 95.44, "beta": 106.21, "gamma": 104.99}, "sites": [["Ag", "1a", 0, 0, 0], ["Cu", "1g", 0, 0.5, 0.5], ["F", "1h", 0.5, 0.5, 0.5], ["F", "2i", 0.0568, 0.2998, 0.8235], ["F", "2i", 0.2362, 0.84, 0.7571]], "relaxed_in": "r²SCAN+U (U = 3 eV on Cu)", "starting_structure": "a calculated one, made by putting other elements into a structure from the Materials Project or the Crystallography Open Database and relaxing it with the learned potential PET-OMat"}, "ground_state": {"method": "r²SCAN+U", "program": "dft", "energy_above_hull_meV_per_atom": 1, "magnetic_order": "antiferromagnetic"}, "notes_on_the_results": {"notes": ["Without a U, this fit gave KCuF₃ five times its measured temperature, so with spins on Cu none of the figures below is given as a value.", "They are fitted to E = −Σ J e·e over pairs of unit vectors, so a positive J favours parallel spins. There are 10 couplings, out to 7.5 Å, which take in those of longer bonds. Of the couplings, 7 are too small to tell from none, and taken as none. The fit misses the energies by 0.27 meV per spin, where those energies span 59 meV per spin. The spins are Cu 1.0 μB, by the orders' net moments.", "The chief couplings in meV, each with the first atom's number of such neighbours and how their spins lie: Cu–Cu −29.0 (2 at 3.74 Å, opposed), +0.26 (2 at 7.10 Å, parallel), −0.47 (2 at 7.48 Å, parallel).", "All of one atom's couplings add up to: Cu +57.5 meV. In such a sum each counts as positive where it favours this order. In the model, parallel spins lie 58 meV per spin above this order, with the structure held.", "In the model this order is stable against every small turn, so no spiral, canting or other order lies lower.", "In a classical Monte Carlo (UppASD) it orders at 22 K, against 223 K in mean field. Its couplings of over a twentieth of the strongest join the spins only into chains. The Monte Carlo's figure then rests on what little holds the order together, and on the shape of the sample that was simulated, so it isn't given as a value. Whether and where the real crystal orders would also depend on quantum fluctuations and on the anisotropy, which is left out. The Curie–Weiss temperature is −226 K for these classical spins.", "Magnons, by UppASD's linear spin-wave theory without anisotropy: their band is 114 meV wide, and long waves travel at 64 km/s in the fastest direction. The long waves' speed in the slowest direction couldn't be settled."]}, "run_times": {"this_property": ["r²SCAN+U single point, 28 runs (spin-polarised): from 11 s (14 atoms, 120 k-points) to 35 s (28 atoms, 60 k-points) on 16 vCPUs (AMD EPYC), summing to 9.7 min.", "UppASD, classical Heisenberg Monte Carlo temperature scan with the model's ground state and spin waves (2 spins and 6 couplings per cell, supercells of some thousands of spins): 18 s on 16 vCPUs (AMD EPYC).", "Together these used 2.7 vCPU-hours."]}}